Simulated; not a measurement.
{"formula": "FeSnOS", "space_group": "P4/nmm", "property": "Bader charges", "method": {"name": "r²SCAN, with Bader's analysis of the density", "program": "our DFT code", "known_error": "In our tests on over 100 crystals, our DFT code's and VASP's mean charges of an element differed by 0.01 e in the median, and by about 0.3 e at most, in perchlorates, where our DFT code's match a calculation with all the electrons."}, "notes": ["A Bader charge is not an oxidation state: in a salt it's usually smaller, and in an alloy it also counts how the atoms share the space.", "Our own script averages the atoms' charges, and gives any maximum of the density on a bond between two like atoms of a non-metal or metalloid to those atoms.", "Electrons between the atoms, as in an electride, count as an atom's unless the density has a maximum there.", "The values leave out spin–orbit coupling.", "The remaining notes are on the crystal's structure and ground state.", "Without a U, r²SCAN can turn an insulating sulfide or selenide with moments into a metal, as r²SCAN did GaV₄S₈ in our tests, though most such metals had no gap in HSE06 either.", "r²SCAN can give a metal moments that are too large, or that the real one lacks, and can choose the wrong order."], "caution": "The crystal's structure or ground state is in some doubt; see the notes after the results.", "values": {"mean_charges_e": {"Fe": 1.36, "Sn": 1.02, "O": -1.32, "S": -1.06}, "mean_basin_volumes_Å3": {"Fe": 10.5, "Sn": 21.4, "O": 13.0, "S": 25.0}}, "structure": {"origin_choice": 2, "cell": {"a": 4.033, "c": 8.596}, "sites": [["Fe", "2c", 0.25, 0.25, 0.018], ["Sn", "2c", 0.25, 0.25, 0.6667], ["O", "2a", 0.75, 0.25, 0], ["S", "2c", 0.25, 0.25, 0.3537]], "relaxed_in": "r²SCAN", "starting_structure": "a calculated one from the Open Quantum Materials Database"}, "ground_state": {"method": "r²SCAN", "program": "our DFT code", "energy_above_hull_meV_per_atom": 189, "magnetic_order": "antiferromagnetic", "kind_of_order_is_decided_in_this_method": false}, "notes_on_the_results": {"notes": ["The remaining notes are on the crystal's structure and ground state.", "The magnetic order is undecided, since the states that were compared may fill their orbitals differently.", "In its magnetic order, a distortion shifts atoms by up to 0.01 Å, which is averaged out in the structure that is given."]}, "run_times": {"this_property": ["Our DFT code, r²SCAN single point with Bader charges (32 atoms, 144 k-points, spin-polarised): 1.9 min on 16 vCPUs (AMD EPYC)."]}}